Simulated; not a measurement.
{"formula": "Y2Sb", "space_group": "I4/mmm", "property": "plasma frequency and Fermi velocity", "method": {"name": "r²SCAN+rVV10", "program": "The DFT code and BoltzTraP2 26.3.1", "known_error": "In our tests on 28 metals, its plasma frequencies missed the measured ones by 13% in the median and were mostly too high, most of all in the magnets Fe and FeSn, at 1.7 and 2.6 times the measured."}, "notes": ["BoltzTraP2 interpolated the bands from 302 irreducible k-points. The sums over the Fermi surface are at 300 K, without spin–orbit coupling. The plasma frequency is Drude's, unscreened. All electrons are taken to have one mean free path λ, which isn't calculated. Correlations that make electrons heavier are left out.", "These are the figures of the magnetic order that is given, and can change much with that order."], "caution": "The crystal's structure or ground state is in some doubt; see the notes after the results.", "values": {"plasma_frequency_eV": 2.79, "rms_fermi_velocity_1e5_m_per_s": 3.15, "resistivity_times_mean_free_path_1e-16_ohm_m2": 22.1, "lowest_plasma_frequency_eV": 2.19, "highest_plasma_frequency_eV": 3.05, "resistivity_times_mean_free_path_along_best_axis_1e-16_ohm_m2": 19.6, "resistivity_times_mean_free_path_along_worst_axis_1e-16_ohm_m2": 29.6, "spin_polarisation_of_current_percent": 29}, "structure": {"cell": {"a": 4.443, "c": 16.944}, "sites": [["Y", "4c", 0, 0.5, 0], ["Y", "4e", 0, 0, 0.1787], ["Sb", "4e", 0, 0, 0.3622]], "relaxed_in": "r²SCAN+rVV10", "starting_structure": "a calculated one from the Open Quantum Materials Database"}, "ground_state": {"method": "r²SCAN+rVV10", "program": "dft", "energy_above_hull_meV_per_atom": 30, "magnetic_order": "ferromagnetic"}, "notes_on_the_results": {"notes": ["The plasma frequency is 3.05 eV in the ab plane and 2.19 along c, with a root mean square of 2.79.", "The resistivity times λ is 19.6 × 10⁻¹⁶ Ω m² in the ab plane and 29.6 along c, with a harmonic mean of 22.1.", "The mean plasma frequency is 2.24 eV for the majority spin and 1.66 eV for the minority spin, which add in squares. In these sums the two spins have 0.44 and 0.40 states per eV and atom, with root-mean-square velocities of 3.49 and 2.72 × 10⁵ m/s. With one relaxation time, the current's spin polarisation is 29%, in favour of the majority spin.", "The remaining notes are on the crystal's structure and ground state.", "Another structure of this formula, one built by analogy with a form of Sc₂Sb, in space group P4/nmm, lies 24 meV per atom below the crystal.", "DFT often gives a metal weak moments that the real one lacks, so this one's may not be real."]}, "run_times": {"this_property": ["r²SCAN+rVV10 single point with band energies, 5 runs (6 atoms, 512 k-points, spin-polarised): from 11 s (bands at 302 k-points) to 37 s (bands at 320 k-points) on 16 vCPUs, summing to 1.8 min.", "BoltzTraP2, band interpolation and Boltzmann transport, 3 runs (6 atoms, 10 bands): from 4 s (60 irreducible k-points) to 4 s (302 irreducible k-points) on 4 vCPUs (AMD EPYC), summing to 12 s.", "Together these used 30 vCPU-minutes."]}}